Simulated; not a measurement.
{"formula": "Ba2NbO3N", "space_group": "Cmcm", "property": "elastic stiffness", "method": {"name": "r²SCAN, from the stresses under strains of about 1% with the atoms relaxed, at 0 K", "program": "dft", "known_error": "In our tests of r²SCAN on semiconductors and insulators without moments, the bulk modulus was typically 6% from the measured one (167 crystals), and the shear modulus 4%, mostly too high (57)."}, "notes": ["The constants are the independent ones, in Voigt's notation, with x along a and y in the plane of a and b.", "The first three moduli are a polycrystal's, as Hill's means of Reuss's and Voigt's bounds, and they give the sound speeds and the Debye temperature. The hydrostatic bulk modulus is a single crystal's, in the limit of zero pressure. The minimum conductivity is Cahill's estimate of what vibrations alone would carry in the same solid fully disordered, at high temperature, and isn't the crystal's.", "An elastically stable crystal can still have unstable vibrations."], "structure": {"cell": {"a": 13.376, "b": 5.87, "c": 5.829}, "sites": [["Ba", "8g", 0.1449, 0.2356, 0.25], ["Nb", "4c", 0, 0.7291, 0.25], ["O", "4a", 0, 0, 0], ["O", "8g", 0.151, 0.7602, 0.25], ["N", "4b", 0, 0.5, 0]], "relaxed_in": "r²SCAN", "starting_structure": "a calculated one from the Open Quantum Materials Database"}, "values": {"bulk_modulus_GPa": 113, "shear_modulus_GPa": 56.3, "young_modulus_GPa": 145, "poisson_ratio": 0.29, "elastically_stable": true, "elastic_constants_GPa": {"C11": 184, "C12": 72.7, "C13": 68.3, "C22": 209, "C23": 57.1, "C33": 230, "C44": 71.9, "C55": 40.2, "C66": 40.0}, "density_g_per_cm3": 6.23, "hydrostatic_bulk_modulus_GPa": 113, "bulk_modulus_bounds_GPa": [113, 113], "shear_modulus_bounds_GPa": [53.9, 58.7], "universal_anisotropy_index": 0.45, "bulk_over_shear_modulus": 2.01, "young_moduli_along_x_y_z_GPa": [148, 176, 200], "linear_compressibilities_along_x_y_z_per_TPa": [3.3, 2.92, 2.64], "longitudinal_sound_speed_km_per_s": 5.49, "transverse_sound_speed_km_per_s": 3.01, "mean_sound_speed_km_per_s": 3.35, "debye_temperature_K": 393, "minimum_lattice_thermal_conductivity_W_per_m_K": 0.99}, "ground_state": {"method": "r²SCAN", "program": "dft", "energy_above_hull_meV_per_atom": 0, "magnetic_order": "none"}, "notes_on_the_results": {"notes": ["The remaining notes are on the crystal's structure and ground state.", "At its size, the gap in r²SCAN is typically 20 to 40% too narrow, by our tests, and can be under half the real one."]}, "run_times": {"this_property": ["r²SCAN relaxation in a fixed cell for the elastic constants, 6 runs (14 atoms, 216 k-points): from 23 s (4 steps) to 2.8 min (5 steps) on 4 vCPUs, summing to 6.8 min.", "r²SCAN relaxation in a fixed cell for the elastic constants (14 atoms, 216 k-points, 5 steps): 45 s on 16 vCPUs (Intel Xeon).", "Together these used 39 vCPU-minutes."]}}